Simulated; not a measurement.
{"formula": "Tl2MnZr2Se6", "space_group": "C2/m", "property": "altermagnetism and spin splitting", "method": {"name": "r²SCAN+rVV10", "program": "dft", "known_error": "Its classing of a given order agreed with a second analysis for all 137 antiferromagnets in our tests, so it is as sure as the calculated order and structure."}, "notes": ["These values belong to the calculated collinear order, which may well not be the real one, and another order would have others.", "The values leave out spin–orbit coupling.", "The remaining notes are on the crystal's structure and ground state.", "Without a U, the gap in r²SCAN+rVV10 of a compound with moments on an open d shell can be several times too narrow.", "r²SCAN+rVV10 can choose the wrong magnetic order, or give one to a crystal that really has none."], "structure": {"cell": {"a": 6.684, "b": 11.551, "c": 8.052, "beta": 105.96}, "sites": [["Tl", "4g", 0, 0.1663, 0], ["Mn", "2c", 0, 0, 0.5], ["Zr", "4h", 0, 0.3324, 0.5], ["Se", "4i", 0.2718, 0, 0.3027], ["Se", "8j", 0.235, 0.1669, 0.6984]], "relaxed_in": "r²SCAN+rVV10", "starting_structure": "a calculated one from the Alexandria database"}, "values": {"is_altermagnet": false, "largest_spin_moment_within_a_sphere_μB": 4.38}, "ground_state": {"method": "r²SCAN+rVV10", "program": "dft", "energy_above_hull_meV_per_atom": 12, "magnetic_order": "antiferromagnetic"}, "notes_on_the_results": {"notes": ["In the calculated order, spins are opposed in 2/3 of the Mn–Mn pairs at 6.68 Å and in all at 8.05 Å. The real crystal's pattern can be another.", "It isn't an altermagnet, since a translation takes one spin's atoms to the other's, which makes the two spins' bands the same at every k-point. None of the orders that were searched is one."]}}